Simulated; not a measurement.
{"formula": "Sr2LuNbO6", "space_group": "P2_1/c", "property": "band gap", "method": {"name": "HSE06, without phonons or spin–orbit coupling, but for the values that name the coupling", "program": "dft"}, "notes": ["The change that spin–orbit coupling makes to the gap is from HSE06 made self-consistent with it."], "caution": "The crystal's structure or ground state is in some doubt; see the notes after the results.", "values": {"band_gap_eV": 4.88, "gap_type": "direct", "valence_top_at": "Γ", "conduction_bottom_at": "Γ", "least_direct_gap_eV": 4.88, "band_gap_with_spin_orbit_eV": 4.83, "least_direct_gap_with_spin_orbit_eV": 4.83}, "structure": {"cell": {"a": 5.774, "b": 5.826, "c": 10.004, "beta": 125.1}, "sites": [["Sr", "4e", 0.2569, 0.0327, 0.7498], ["Lu", "2a", 0, 0, 0], ["Nb", "2d", 0.5, 0, 0.5], ["O", "4e", 0.1878, 0.0193, 0.2625], ["O", "4e", 0.2648, 0.7023, 0.0383], ["O", "4e", 0.3402, 0.2255, 0.0407]], "relaxed_in": "r²SCAN", "starting_structure": "a calculated one from the Materials Project"}, "ground_state": {"method": "r²SCAN", "program": "dft", "energy_above_hull_meV_per_atom": 0, "band_gap_eV": 3.63, "magnetic_order": "none"}, "notes_on_the_results": {"notes": ["The remaining notes are on the crystal's structure and ground state.", "Learned potentials relaxed some other structures of this formula and put them higher, and DFT didn't calculate them, so one may still be lower."], "on_the_method": {"known_error": "In our tests on 35 oxides of early transition metals to which it gave over 4 eV, HSE06's gap was always wider than the measured one, mostly an edge of absorption, by 1.0 eV on average."}}, "run_times": {"this_property": ["HSE06 single point with band energies, 2 runs (20 atoms): 34 s (18 k-points, bands at 8 k-points) and 36 s (24 k-points, bands at 6 k-points) on 16 vCPUs (AMD EPYC).", "r²SCAN+SOC single point with band energies (20 atoms, 24 k-points, with a search for the band edges over many further k-points): 18 s on 16 vCPUs (AMD EPYC).", "HSE06+SOC single point (20 atoms, 18 k-points): 83 s on 16 vCPUs (AMD EPYC).", "Together these used 46 vCPU-minutes."]}}